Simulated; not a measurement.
{"formula": "C8H7BrO4", "space_group": "P2_1/c", "property": "band gap", "method": {"name": "HSE06, without phonons or spin–orbit coupling, but for the values that name the coupling", "program": "dft", "known_error": ""}, "structure": {"cell": {"a": 3.829, "b": 21.918, "c": 10.025, "beta": 99.56}, "sites": [["C", "4e", 0.0439, 0.155, 0.1054], ["C", "4e", 0.0578, 0.0972, 0.1778], ["C", "4e", 0.1092, 0.5685, 0.9041], ["C", "4e", 0.12, 0.5457, 0.3639], ["C", "4e", 0.1198, 0.0119, 0.7902], ["C", "4e", 0.1542, 0.6666, 0.5314], ["C", "4e", 0.2544, 0.1935, 0.1883], ["C", "4e", 0.42, 0.1608, 0.3094], ["H", "4e", 0.0017, 0.6498, 0.6071], ["H", "4e", 0.1503, 0.0807, 0.5733], ["H", "4e", 0.1994, 0.7153, 0.548], ["H", "4e", 0.2066, 0.6048, 0.8456], ["H", "4e", 0.2888, 0.5467, 0.4622], ["H", "4e", 0.2918, 0.5601, 0.9972], ["H", "4e", 0.4052, 0.6422, 0.5494], ["O", "4e", 0.0914, 0.5121, 0.8299], ["O", "4e", 0.2799, 0.1021, 0.2996], ["O", "4e", 0.2993, 0.0556, 0.8355], ["O", "4e", 0.3578, 0.6756, 0.0974], ["Br", "4e", 0.3515, 0.2254, 0.6603]], "relaxed_in": "r²SCAN+rVV10", "starting_structure": "a measured one from the Crystallography Open Database"}, "values": {"band_gap_eV": 2.95, "gap_type": "direct", "valence_top_at": "Γ", "conduction_bottom_at": "Γ", "least_direct_gap_eV": 2.95, "band_gap_with_spin_orbit_eV": 2.94}, "ground_state": {"method": "r²SCAN+rVV10", "program": "dft", "energy_above_hull_meV_per_atom": 276, "band_gap_eV": 2.22, "magnetic_order": "none"}, "notes_on_the_results": {"notes": ["The gap with spin–orbit coupling is HSE06's, less the 0.01 eV that the coupling takes from the gap in r²SCAN on this structure.", "The remaining notes are on the crystal's structure and ground state.", "Its volume ends 5% smaller than in the measured structure from which it began. The calculation leaves out thermal and zero-point expansion."]}, "run_times": {"this_property": ["HSE06 single point with band energies (80 atoms, 10 k-points, bands at 6 k-points): 25 s on 32 vCPUs (AMD EPYC).", "r²SCAN single point, 2 runs (80 atoms): 6 s (12 k-points) and 12 s (48 k-points) on 16 vCPUs (AMD EPYC).", "r²SCAN single point with band energies, 2 runs (80 atoms, 12 k-points): 6 s (bands at 5 k-points) and 19 s (bands at 67 k-points) on 16 vCPUs (AMD EPYC).", "r²SCAN+SOC single point with band energies (80 atoms, 12 k-points, with a search for the band edges over many further k-points): 31 s on 16 vCPUs (AMD EPYC).", "Together these used 33 vCPU-minutes.", "Of these, the runs added for a study of the band edges with spin–orbit coupling (methods run: r²SCAN, r²SCAN+SOC) used 20 vCPU-minutes.", "A calculation may also rest on runs that weren't added for it."]}}